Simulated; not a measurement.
{"formula": "Zr3TaC2N2", "space_group": "R-3m", "property": "relaxed structure and formation energy", "method": {"name": "r²SCAN", "program": "dft", "known_error": "On compounds other than oxides and halides in our tests, it missed measured formation enthalpies by 0.06 eV per atom and volumes by 1.6% on average. Its competing phases and elements may have used any of our builds. Put on one zero, their energies agreed within 0.13 meV per atom in nine of ten, but about one magnetic run in fifty ended in another state."}, "notes": ["A learned potential took the relaxation's first steps, and DFT finished it. No distortion of lower symmetry was looked for, except any that an order of spins or orbitals brings, so the crystal may be unstable against one.", "The values with spin–orbit coupling rest on a further run, with no atom moved. All the others leave it out.", "The hull is built from a list of measured and predicted phases of these elements, in the same method. Most of those were relaxed by a learned potential and then loosely by DFT, which in a few left the potential's cell as it was.", "In our tests the cohesive energies of 22 transition metals missed by 0.4 eV per atom on average, and a compound carries its elements' errors in proportion.", "The states at the Fermi level are averaged over about 0.1 eV.", "A label such as Zr1 counts that element's sites, in the structure's order.", "Our list of phases has no other structure of this formula, so none was compared."], "values": {"formation_energy_eV_per_atom": -1.431, "energy_above_hull_meV_per_atom": 0, "cohesive_energy_eV_per_atom": 7.66, "band_gap_eV": 0.0, "states_at_fermi_level_per_eV_per_atom": 0.29, "unenhanced_sommerfeld_coefficient_mJ_per_K2_per_mol_of_atoms": 0.68, "density_g_per_cm3": 8.74, "volume_Å3_per_atom": 12.04, "magnetic_order": "none", "formation_energy_with_spin_orbit_eV_per_atom": -1.429, "band_gap_with_spin_orbit_eV": 0.0, "states_at_fermi_level_with_spin_orbit_per_eV_per_atom": 0.29, "dimensions_of_bonding": 3, "is_polar": false, "nearest_neighbours_Å": {"Ta–C": 2.25, "Zr–N": 2.28, "Zr–C": 2.3}, "neighbours": {"Zr1": "6 N at 2.28 Å and 12 Zr (6 at 3.24 and 6 at 3.29 Å) [ZrN₆ octahedron]", "Zr2": "3 C at 2.30 Å, 3 N at 2.33 Å, 3 Ta at 3.20 Å and 9 Zr (6 at 3.24 and 3 at 3.29 Å) [ZrC₃N₃ octahedron]", "Ta": "6 C at 2.25 Å, 6 Zr at 3.20 Å and 6 Ta at 3.24 Å [TaC₆ octahedron]", "C": "3 Ta at 2.25 Å and 3 Zr at 2.30 Å", "N": "6 Zr (3 at 2.28 and 3 at 2.33 Å)"}, "lowest_mixture_of_other_formulas": [{"formula": "Zr3CN2", "space_group": "Immm", "share_of_atoms": 0.75, "formation_energy_eV_per_atom": -1.675, "structure_is_from": "Alexandria"}, {"formula": "TaC", "space_group": "Fm-3m", "share_of_atoms": 0.25, "formation_energy_eV_per_atom": -0.688, "structure_is_from": "the Materials Project"}], "energy_above_that_mixture_meV_per_atom": -3}, "structure": {"cell": {"a": 3.241, "c": 31.767}, "sites": [["Zr", "3a", 0, 0, 0], ["Zr", "6c", 0, 0, 0.2482], ["Ta", "3b", 0, 0, 0.5], ["C", "6c", 0, 0, 0.1271], ["N", "6c", 0, 0, 0.3746]], "relaxed_in": "r²SCAN", "before_relaxation": {"source": "a calculated one, made by putting other elements into a structure from the Materials Project or the Crystallography Open Database and relaxing it with the learned potential PET-OMat", "space_group": "R-3m", "cell": {"a": 3.247, "c": 31.812}, "sites": [["Zr", "3a", 0, 0, 0], ["Zr", "6c", 0, 0, 0.2483], ["Ta", "3b", 0, 0, 0.5], ["C", "6c", 0, 0, 0.1269], ["N", "6c", 0, 0, 0.3748]]}}, "notes_on_the_results": {"notes": ["Through its 6 N, Zr1 shares edges with 12 Zr, and corners with 6 Zr (Zr–N–Zr 178°). Through its 3 C and 3 N, Zr2 shares edges with 9 Zr and 3 Ta, and corners with 3 Zr (Zr–N–Zr 178°) and 3 Ta. Through its 6 C, Ta shares edges with 6 Zr and 6 Ta, and corners with 6 Zr.", "The formation energy is relative to ω-Zr (lower in r²SCAN than its usual form), bcc Ta, graphite and N₂ molecules.", "No lower state came from starting with parallel spins."]}, "run_times": {"relaxation_and_ground_state": ["r²SCAN single point, 5 runs (8 atoms): from 8 s (432 k-points, light settings) to 14 s (432 k-points, spin-polarised, light settings) on 4 vCPUs (AMD EPYC), summing to 58 s.", "r²SCAN relaxation (8 atoms, 432 k-points, 5 steps): 20 s on 4 vCPUs (AMD EPYC).", "r²SCAN relaxation (8 atoms, 1,024 k-points, 5 steps): 11 s on 16 vCPUs (AMD EPYC).", "r²SCAN single point with band energies (8 atoms, 432 k-points, bands at 208 k-points): 23 s on 4 vCPUs (AMD EPYC).", "r²SCAN single point with density of states (8 atoms, 196 k-points, 1,568-point k-mesh for the density of states): 11 s on 4 vCPUs (AMD EPYC).", "r²SCAN+SOC single point with density of states (8 atoms, 196 k-points, 1,568-point k-mesh for the density of states): 13 s on 16 vCPUs (AMD EPYC).", "Together these used 14 vCPU-minutes."]}}